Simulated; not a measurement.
{"title": "C₃H₈(g) → CH(CH₃)₂* + H*, at an atom of a step's edge and a top atom bonded to it (bare Si and bare C) on otherwise H-covered 4H-SiC(000-1) with bilayer steps", "sort": "dissociative adsorption", "process": "epitaxy on 4H-SiC from the vapour, or its doping, pretreatment or contamination", "equation": "C₃H₈(g) → CH(CH₃)₂* + H*", "surface": "H-covered 4H-SiC(000-1) with bilayer steps: the face that ends in C, with a strip of the top bilayer, four zigzag chains wide, that runs along ⟨11-20⟩ and repeats every eight. The slab is two atomic layers thinner between the strips. The site is at the edge that ends in atoms with one dangling bond each. At the other edge, a top atom of Si is bonded to the lower terrace, and one of C bears two H. The terraces are far narrower than an off-axis wafer's, and only one of the polytype's two sorts of bilayer is on top. Each dangling bond bears H, except at the reacting site. The site is an atom of a step's edge and a top atom bonded to it (Si and C), which are bare. What it costs to uncover a site isn't counted. In the equation, * marks a group on the surface.", "molecules": ["propane"], "series": [{"series": "dissociative adsorption, as the site changes (reaction: C₃H₈(g) → CH(CH₃)₂* + H*; crystal: 4H-SiC; face: (000-1) with bilayer steps; cover of the other sites: H)", "what_changes": "the site", "here": "at an atom of a step's edge and a top atom bonded to it (bare Si and bare C)"}, {"series": "dissociative adsorption, as the reaction changes (crystal: 4H-SiC; face: (000-1) with bilayer steps; cover of the other sites: H; at an atom of a step's edge and a top atom bonded to it (bare Si and bare C))", "what_changes": "the reaction", "here": "C₃H₈(g) → CH(CH₃)₂* + H*"}, {"series": "dissociative adsorption, as the face changes (reaction: C₃H₈(g) → CH(CH₃)₂* + H*; crystal: 4H-SiC; cover of the other sites: H; site: an atom of a step's edge and a top atom bonded to it)", "what_changes": "the face", "here": "(000-1) with bilayer steps, at an atom of a step's edge and a top atom bonded to it (bare Si and bare C)"}], "method": {"slab": "The slab has 6 atomic layers, and was built at the bulk's r²SCAN+rVV10 lattice constants. Its lowest two layers are held, as is the underside's ending of H. The top's reconstruction and cover were chosen, and weren't tested against others. For this record DFT relaxed all but the 96 held atoms of the slab's 230 (Si₈₀C₈₀H₇₀), in a periodic cell of 12.30 by 21.30 Å at 90° (2.62 nm²) that is 25 Å high.", "dft": "Plane-wave PAW DFT in our DFT code, with a cutoff of 510 eV (around which the plane waves fade out), the single k-point (0.25, 0.25), Gaussian smearing of 0.02 eV and a dipole correction. Each gas is one molecule in a box, at the same cutoff. Structures were converged on r²SCAN+rVV10's own forces, to 0.03 eV/Å unless a doubt says otherwise, by our optimiser, in which a learned potential only chooses the next point. Each energy is then a single point with a search for lower electronic states, magnetic ones included. The values in HSE06-D3(BJ), rev-vdW-DF2, RPBE and ωB97M-V are such single points on r²SCAN+rVV10's structures, and not those methods' own minima or saddles. RPBE has no dispersion term, so can put a state that dispersion binds, as it does a large adsorbed molecule, far too high.", "search": "Paths were searched with the potential PET-MAD (PET-MAD-S 1.6, learned from r²SCAN without spin), with D3(BJ) added. From 2 choices of reacting atoms it relaxed 109 poses with the bonds half made, tried to climb from 18 of them to saddles, and drove the bonds from 10 other starts, and found 14 paths, repeats included. The choices were of these sorts: CH(CH₃)₂ goes to the Si atom and H to the C atom; CH(CH₃)₂ goes to the C atom and H to the Si atom. One of the lowest paths was then tried in DFT. Each saddle has a negative curvature in DFT, and was followed down on both sides. A lower path, or another reaction altogether, may exist. Any barrier between the gas and the path's start wasn't searched for in DFT.", "zero_point_terms": "They are harmonic, from the vibrations of 13 atoms at and around the reacting bonds, with all the others held. Each is for r²SCAN+rVV10's own states, and needn't suit a method whose value is between others. None is given for a value whose free molecule isn't wholly among those atoms.", "warnings": "The optimiser's points go through the program's interface for dynamics, which can warn of a trajectory's energy whenever the search jumps to an unrelated structure. A real change of electronic state at a given structure shows against its single point, and is then listed as a doubt."}, "known_errors": ["This sort of step missed our check against measurements. Against 3 measured activation energies of hydrides' and HCl's sticking on Si(001) and Ge(001), with zero-point terms added and the lowest of our mechanisms for each, r²SCAN+rVV10 was off by 0.33 eV on average (98% of their mean size), and too low in each. On the same structures the error was 0.26 eV (77%) in HSE06-D3(BJ), 0.21 eV (62%) in rev-vdW-DF2, 0.19 eV (57%) in RPBE. An apparent activation energy of sticking is only a rough measure of the saddle's energy from the gas.", "In 94 random steps of this kind, a second search with two to four times the tries found a path more than 0.1 eV lower, or one with no barrier, in 6, where barriers averaged 1.0 eV. Six slower ones hadn't ended, and neither search can find a mechanism that wasn't among its routes.", "On our structures, mostly of non-metals, VASP's single points repeated 133 of r²SCAN+rVV10's barriers to 0.008 eV on average (1% of their mean size), and 159 reaction energies to 0.012 eV (1%). A finer k-mesh moved such values by under 0.01 eV on average (under 1%), and by 0.17 eV at most.", "Energies are electronic ones, extrapolated to no smearing, with no zero-point, thermal or entropy terms and no spin–orbit coupling. They hold for this slab and coverage, and the slab's size wasn't varied for this case."], "reacting_bonds": {"site_and_mechanism": "CH(CH₃)₂ goes to the Si atom and H to the C atom", "bonds_to_form": ["C231–Si19", "H240–C2"], "bonds_to_break": ["C231–H240"]}, "outcome": "One saddle was found on the path.", "values": [{"quantity": "barrier", "definition": "The energy of the saddle less that of the path's start.", "eV": {"r²SCAN+rVV10": 1.54, "HSE06-D3(BJ)": 1.55, "rev-vdW-DF2": 1.53, "RPBE": 1.76, "ωB97M-V": 1.73}, "agreement": "The slab's 4 methods with dispersion span 0.20 eV, or 13% of r²SCAN+rVV10's value.", "zero_point_term_to_add_eV": {"r²SCAN+rVV10": -0.13}}, {"quantity": "saddle's energy from the gas", "definition": "The energy of the saddle less that of the reactants apart. It's negative where the saddle lies below the gas's level.", "eV": {"r²SCAN+rVV10": 1.16, "HSE06-D3(BJ)": 1.09, "rev-vdW-DF2": 1.16, "RPBE": 2.0, "ωB97M-V": 1.27}, "agreement": "The slab's 4 methods with dispersion agree on the sign, and span 0.18 eV, or 16% of r²SCAN+rVV10's value. RPBE, without dispersion, has the same sign as r²SCAN+rVV10."}, {"quantity": "reverse barrier", "definition": "The energy of the saddle less that of the path's end.", "eV": {"r²SCAN+rVV10": 3.4, "HSE06-D3(BJ)": 3.47, "rev-vdW-DF2": 3.27, "RPBE": 3.13, "ωB97M-V": 3.71}, "agreement": "The slab's 4 methods with dispersion span 0.44 eV, or 13% of r²SCAN+rVV10's value.", "zero_point_term_to_add_eV": {"r²SCAN+rVV10": -0.14}}, {"quantity": "largest rise", "definition": "Each method's own largest rise from one state to a later one, between the reactants and the products, among the states that it calculated. In r²SCAN+rVV10 it's from the path's start to the saddle.", "eV": {"r²SCAN+rVV10": 1.54, "HSE06-D3(BJ)": 1.55, "rev-vdW-DF2": 1.53, "RPBE": 2.0, "ωB97M-V": 1.73}, "agreement": "The slab's 4 methods with dispersion span 0.20 eV, or 13% of r²SCAN+rVV10's value.", "zero_point_term_to_add_eV": {"r²SCAN+rVV10": -0.13}}, {"quantity": "adsorption energy", "definition": "The energy of the path's start less that of the reactants apart. It's negative where the gas binds, before it reacts. Only places near the reacting sites were searched.", "eV": {"r²SCAN+rVV10": -0.38, "HSE06-D3(BJ)": -0.46, "rev-vdW-DF2": -0.37, "RPBE": 0.24, "ωB97M-V": -0.45}, "agreement": "The slab's 4 methods with dispersion agree on the sign, and span 0.09 eV, or 24% of r²SCAN+rVV10's value. RPBE, without dispersion, has the opposite sign to r²SCAN+rVV10."}, {"quantity": "reaction energy", "definition": "The energy of the path's end less that of the reactants apart. It's negative where the step releases energy. The product is the minimum in which this path ends, and may not be the lowest.", "eV": {"r²SCAN+rVV10": -2.24, "HSE06-D3(BJ)": -2.38, "rev-vdW-DF2": -2.11, "RPBE": -1.13, "ωB97M-V": -2.43}, "agreement": "The slab's 4 methods with dispersion agree on the sign, and span 0.32 eV, or 14% of r²SCAN+rVV10's value. RPBE, without dispersion, has the same sign as r²SCAN+rVV10."}], "rate_constants": {"about": "log₁₀ of rates in s⁻¹ over one saddle at one site, by harmonic transition-state theory. Each takes its method's energies, and r²SCAN+rVV10's quantum vibrations of the atoms that the zero-point terms cover, with those under 50 cm⁻¹ raised to that. The spread is that of the methods with dispersion. It isn't the whole error, since tunnelling, other paths, anharmonic motion and the other atoms' entropy are left out. None is given where a barrier is too low for the theory, or from a molecule that the method binds by under 3kT. They haven't been checked against measurements, and aren't rates of growth or etching.", "tables": [{"of": "From the path's start over the saddle. The molecule can desorb instead, so this doesn't rank gases by how readily they react.", "rates": [{"celsius": 1100, "log10_per_second": {"r²SCAN+rVV10": 7.8, "HSE06-D3(BJ)": 7.8, "rev-vdW-DF2": 7.9, "RPBE": null, "ωB97M-V": 7.1}, "spread_in_decades": 0.8}, {"celsius": 1350, "log10_per_second": {"r²SCAN+rVV10": null, "HSE06-D3(BJ)": 8.6, "rev-vdW-DF2": null, "RPBE": null, "ωB97M-V": 8.1}}]}, {"of": "Backwards from the path's end over the saddle.", "rates": [{"celsius": 1100, "log10_per_second": {"r²SCAN+rVV10": 1.4, "HSE06-D3(BJ)": 1.2, "rev-vdW-DF2": 1.9, "RPBE": 2.4, "ωB97M-V": 0.3}, "spread_in_decades": 1.6}, {"celsius": 1350, "log10_per_second": {"r²SCAN+rVV10": 3.3, "HSE06-D3(BJ)": 3.1, "rev-vdW-DF2": 3.7, "RPBE": 4.2, "ωB97M-V": 2.4}, "spread_in_decades": 1.3}, {"celsius": 1600, "log10_per_second": {"r²SCAN+rVV10": 4.7, "HSE06-D3(BJ)": 4.5, "rev-vdW-DF2": 5.0, "RPBE": 5.4, "ωB97M-V": 3.9}, "spread_in_decades": 1.1}]}]}, "states": {"about": "All of these are r²SCAN+rVV10's, unless a key names another method. An atom's number is its place in the cell, and a bonded neighbour is any atom within about 1.3 times the sum of the covalent radii, which at a saddle can be a mere contact. Energies count from the surface before the step, with any arriving gas far away. An imaginary wavenumber is from DFT's curvature along a direction that the optimiser's model gave, so its size is a lower limit. Stiff vibrations are the harmonic ones above 1300 cm⁻¹, of the atoms around the reacting bonds alone. A slab's gap and edges are those of the whole thin slab at its k-points, surface states and underside included, so they aren't the material's own. Those points omit Γ, so they can overstate even the slab's gap, and serve only to compare states. Where a molecule has no bound empty level, its LUMO is a state of its box. The dipole is the whole cell's, and is positive where its positive end is on top.", "in_order": [{"state": "the surface before the step", "is": "a minimum", "bonded_neighbours_Å": {"C2": "Si19 1.74, Si18 1.82, Si22 1.85", "Si19": "C2 1.74, C3 1.83, C47 1.83"}, "bader_charges_e": {"C2": -2.78, "Si19": 2.72}, "gap_eV": {"r²SCAN+rVV10": 2.13, "HSE06-D3(BJ)": 2.8}, "band_edges_from_the_vacuum_eV": {"r²SCAN+rVV10": {"highest_filled": -4.41, "lowest_empty": -2.27}, "HSE06-D3(BJ)": {"highest_filled": -4.8, "lowest_empty": -2.0}}, "dipole_e_Å": 2.28}, {"state": "the arriving gas", "is": "a molecule of C₃H₈", "lengths_Å": {"C231–H240": 1.09}, "stiff_vibrations_per_cm": [1319, 1359, 1495, 3012, 3046], "bonded_neighbours_Å": {"C231": "H240 1.09, H241 1.09, C236 1.52, C232 1.52", "H240": "C231 1.09"}, "bader_charges_e": {"C231": 0.09, "H240": -0.03}, "homo_lumo_gap_eV": {"r²SCAN+rVV10": 7.92, "HSE06-D3(BJ)": 8.3}}, {"state": "the path's start", "is": "a minimum", "energy_eV": -0.38, "lengths_Å": {"C231–Si19": 3.32, "H240–C2": 3.3, "C231–H240": 1.11}, "stiff_vibrations_per_cm": [1343, 1447, 2850, 3039], "bonded_neighbours_Å": {"C2": "Si19 1.74, Si18 1.82, Si22 1.85", "Si19": "C2 1.74, C3 1.83, C47 1.84", "C231": "H241 1.09, H240 1.11, C236 1.52, C232 1.52", "H240": "C231 1.11"}, "bader_charges_e": {"C2": -2.78, "Si19": 2.73, "C231": 0.08, "H240": -0.08, "sum over the atoms from the gas": -0.01}, "gap_eV": {"r²SCAN+rVV10": 2.26, "HSE06-D3(BJ)": 2.91}, "dipole_e_Å": 2.36}, {"state": "the saddle", "is": "a saddle", "energy_eV": 1.16, "lengths_Å": {"C231–Si19": 2.45, "H240–C2": 1.55, "C231–H240": 1.35}, "angles_deg": {"H240–C231–Si19": 42, "C231–H240–C2": 169}, "imaginary_wavenumber_per_cm": 1381, "stiff_vibrations_per_cm": [1308, 1747, 2969], "bonded_neighbours_Å": {"C2": "Si19 1.79, Si18 1.82, Si22 1.84", "Si19": "H240 1.71, C2 1.79, C3 1.84, C47 1.87", "C231": "H241 1.10, H240 1.35, C236 1.52, C232 1.53", "H240": "C231 1.35, Si19 1.71"}, "bader_charges_e": {"C2": -2.7, "Si19": 2.77, "C231": -0.28, "H240": 0.13, "sum over the atoms from the gas": -0.14}, "gap_eV": {"r²SCAN+rVV10": 2.79, "HSE06-D3(BJ)": 3.43}, "dipole_e_Å": 2.46}, {"state": "the path's end", "is": "a minimum", "energy_eV": -2.24, "lengths_Å": {"C231–Si19": 1.95, "H240–C2": 1.1, "C231–H240": 2.93}, "stiff_vibrations_per_cm": [1331, 3005, 3008], "bonded_neighbours_Å": {"C2": "H240 1.10, Si18 1.87, Si22 1.87, Si19 1.88", "Si19": "C3 1.87, C2 1.88, C47 1.93, C231 1.95", "C231": "H241 1.10, C232 1.53, C236 1.54, Si19 1.95", "H240": "C2 1.10"}, "bader_charges_e": {"C2": -2.18, "Si19": 2.83, "C231": -0.63, "H240": 0.0, "sum over the atoms from the gas": -0.69}, "gap_eV": {"r²SCAN+rVV10": 3.28, "HSE06-D3(BJ)": 3.89}, "dipole_e_Å": 2.52}]}, "structures": {"about": "Positions in Å of the reacting groups and the atoms that hold them, with the vacuum along +z. The slab is periodic in its plane, so two bonded atoms may be printed a cell apart. The minima and saddles are r²SCAN+rVV10's.", "the path's start": "C2 4.60 9.72 13.16; C3 7.69 9.73 13.12; Si18 3.11 8.89 12.53; Si19 6.09 9.18 12.43; Si22 4.61 11.48 12.57; C47 6.16 8.87 10.63; C231 6.21 6.41 14.27; C232 7.13 5.20 14.30; H233 7.04 4.60 13.39; H234 8.17 5.50 14.41; H235 6.88 4.55 15.15; C236 6.33 7.28 15.51; H237 5.70 8.16 15.43; H238 6.03 6.72 16.40; H239 7.36 7.61 15.65; H240 6.47 7.01 13.37; H241 5.17 6.11 14.12", "the saddle": "C2 4.59 9.75 13.14; C3 7.69 9.74 13.12; Si18 3.10 8.90 12.52; Si19 6.10 9.04 12.51; Si22 4.60 11.50 12.57; C47 6.17 8.85 10.65; C231 5.81 7.45 14.36; C232 6.49 6.16 13.90; H233 6.04 5.72 13.01; H234 7.55 6.32 13.71; H235 6.42 5.42 14.70; C236 6.47 7.97 15.63; H237 6.07 8.94 15.93; H238 6.31 7.27 16.45; H239 7.55 8.07 15.50; H240 5.24 8.58 13.91; H241 4.76 7.18 14.58", "the path's end": "C2 4.59 9.75 13.12; C3 7.70 9.75 13.12; Si18 3.06 8.89 12.50; Si19 6.15 8.82 12.62; Si22 4.61 11.52 12.51; C47 6.15 8.85 10.69; C231 5.99 7.29 13.81; C232 6.58 5.89 13.66; H233 6.23 5.38 12.76; H234 7.67 5.90 13.64; H235 6.28 5.28 14.51; C236 6.40 7.79 15.21; H237 6.01 8.79 15.45; H238 6.03 7.11 15.97; H239 7.49 7.83 15.30; H240 4.53 9.79 14.22; H241 4.90 7.15 13.84"}, "run_times": ["relaxations with the learned potential PET-MAD and D3(BJ) (230 atoms): 66 s on 8 vCPUs (AMD EPYC).", "search for the step's paths with the learned potential PET-MAD and D3(BJ) (241 atoms): 7,610 s on 16 vCPUs (AMD EPYC).", "r²SCAN+rVV10 relaxation in our DFT code, with the learned potential PET-MAD choosing the steps, 4 runs (230 to 241 atoms): 120 to 212 s each on 16 vCPUs (AMD EPYC, Intel Xeon).", "r²SCAN+rVV10 single point in our DFT code, with a search for lower electronic states, 7 runs (230 to 241 atoms): 127 to 275 s each on 16 vCPUs (AMD EPYC).", "r²SCAN+rVV10 relaxation of a molecule in our DFT code, with the learned potential PET-MAD choosing the steps (11 atoms): 15 s on 8 vCPUs (AMD EPYC).", "r²SCAN+rVV10 single point of a molecule in our DFT code, with a search for lower electronic states (11 atoms): 20 s on 8 vCPUs (AMD EPYC).", "r²SCAN+rVV10 search for saddles and their ends in our DFT code, with the learned potential PET-MAD choosing the steps (241 atoms): 989 s on 16 vCPUs (AMD EPYC).", "rev-vdW-DF2 single point of a molecule in our DFT code, with a search for lower electronic states (11 atoms): 13 s on 8 vCPUs (AMD EPYC).", "RPBE single point of a molecule in our DFT code, with a search for lower electronic states (11 atoms): 7 s on 8 vCPUs (AMD EPYC).", "HSE06-D3(BJ) single point of a molecule in our DFT code, with a search for lower electronic states (11 atoms): 15 s on 8 vCPUs (AMD EPYC).", "ωB97M-V single point of a molecule in our DFT code, with a search for lower electronic states (11 atoms): 43 s on 8 vCPUs (AMD EPYC).", "rev-vdW-DF2 single point in our DFT code, with a search for lower electronic states (230 atoms): 135 s on 16 vCPUs (AMD EPYC).", "RPBE single point in our DFT code, with a search for lower electronic states (230 atoms): 126 s on 16 vCPUs (Intel Xeon).", "HSE06-D3(BJ) single point in our DFT code, with a search for lower electronic states (230 atoms): 30 s on one H200.", "ωB97M-V single point in our DFT code, with a search for lower electronic states (230 atoms): 111 s on one H200.", "rev-vdW-DF2 single points on 3 structures in our DFT code, with a search for lower electronic states (241 atoms): 446 s on 16 vCPUs (Intel Xeon).", "RPBE single points on 3 structures in our DFT code, with a search for lower electronic states (241 atoms): 312 s on 16 vCPUs (AMD EPYC).", "HSE06-D3(BJ) single points on 3 structures in our DFT code, with a search for lower electronic states (241 atoms): 74 s on one H200.", "ωB97M-V single points on 3 structures in our DFT code, with a search for lower electronic states (241 atoms): 258 s on one H200.", "r²SCAN+rVV10 force constants by finite differences in our DFT code, 4 runs (230 to 241 atoms): 1,244 to 1,921 s each on 16 vCPUs (AMD EPYC).", "r²SCAN+rVV10 force constants by finite differences in our DFT code (11 atoms): 82 s on 8 vCPUs (AMD EPYC)."]}